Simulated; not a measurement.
{"formula": "BiMn2O5", "space_group": "Pbam", "property": "the elastic constants, and the bulk, shear and Young's moduli", "method": {"name": "small strains, starting from the crystal as relaxed in r²SCAN+U (U = 1.7 eV on Mn)", "program": "our DFT code", "run_in": "r²SCAN+U", "as_run": ["Our DFT code strained the relaxed crystal, in r²SCAN+U."], "by_quantity": ["bulk modulus: r²SCAN+U, Hill's mean"], "in_general": "The cell is strained slightly along each independent direction, its atoms are relaxed, and the elastic constants are read from the stresses, in the ground state's own method and magnetic order. The moduli are Hill's means for a dense polycrystal at 0 K. They say how a perfect crystal gives at first, and nothing of when it yields or breaks. Our DFT code, VASP or ABINIT gives the forces and stresses, and our own scripts fit the constants to them. Outside our DFT code they also relax the atoms, and they correct VASP's stress for its cutoff."}, "notes": ["Our DFT code strained the relaxed crystal, in r²SCAN+U."], "values": {"bulk_modulus_in_GPa": 145, "shear_modulus_in_GPa": 72, "Young's_modulus_in_GPa": 185}, "structure": {"cell": {"a": 7.562, "b": 8.555, "c": 5.785}, "sites": [["Bi", "4g", 0.158, 0.3348, 0], ["Mn", "4e", 0, 0, 0.259], ["Mn", "4h", 0.0927, 0.6503, 0.5], ["O", "4f", 0, 0.5, 0.2859], ["O", "4g", 0.1543, 0.0561, 0], ["O", "4h", 0.1448, 0.0727, 0.5], ["O", "8i", 0.1128, 0.8004, 0.2531]], "relaxed_in": "r²SCAN+U (U = 1.7 eV on Mn)", "starting_structure": "a measured one from the Crystallography Open Database"}, "notes_on_the_results": {"notes": ["Elastic constants in GPa (atoms relaxed under strains of about 1%, x along a and y in the plane of a and b): C₁₁ = 159, C₁₂ = 105, C₁₃ = 91.1, C₂₂ = 305, C₂₃ = 123, C₃₃ = 282, C₄₄ = 80.8, C₅₅ = 75.8, C₆₆ = 70.5.", "A polycrystal, by Hill's mean: bulk modulus 145 GPa, shear modulus 72.0 GPa, Young's modulus 185 GPa, Poisson's ratio 0.29."]}, "run_times": {"this_calculation": ["Our DFT code, r²SCAN+U relaxation in a fixed cell for the elastic constants, 7 runs (64 atoms, 30 k-points, spin-polarised): from 1.9 min (4 steps) to 14 min (6 steps) on 16 vCPUs, summing to 30 min."]}}